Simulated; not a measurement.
{"formula": "FeTi2O5", "space_group": "C2/c", "property": "phonon spectrum", "method": {"name": "harmonic phonons by finite displacements in r²SCAN+U", "program": "The DFT code for the forces and phonopy 4.13 for the interpolation, with our own scripts for the force constants and sums", "known_error": "In our tests of r²SCAN on magnetic insulators, mostly with a U, the highest optical frequency at Γ, without any longitudinal shift, was typically 1% from the measured one and at worst 35% (17 crystals), and the entropy, which lacks the spins' part, up to 22% too low (4)."}, "notes": ["The force constants are from frozen waves at 6 distinct wavevectors, on a superlattice that is at least 10 Å across.", "The LO–TO splitting is from Born charges and ε∞ found by perturbation theory with PBEsol+U, on the crystal as relaxed in PBEsol+U, with a U of 3.5 eV on Fe, so the longitudinal modes and the highest frequency are less sure than the rest.", "The optical frequencies at Γ are without the shift of the longitudinal modes.", "The sums over the modes are given whether or not the crystal survives to each temperature, and leave out anharmonicity, thermal expansion and the spins' part.", "An instability between the calculated wavevectors could be missed, as could a weak one to a uniform strain.", "The Debye temperature is that of a Debye spectrum with the same mean frequency, and can lie far from the usual one, which rests on the sound waves.", "The dispersion's lines are in the reciprocal axes of the conventional cell, and run from Γ up to the wave that doubles the primitive cell. A point with * is interpolated, which is least sure for the lowest branches, and can make a real mode imaginary. At ζ = 0 the longitudinal modes have their shift for that direction.", "Wavevectors q are in the reciprocal axes of the conventional cell.", "The remaining notes are on the crystal's structure and ground state.", "In our tests on oxides, the gap in r²SCAN with a U missed measured ones by 0.5 eV on average, and was about as often too wide as too narrow.", "r²SCAN+U can choose the wrong magnetic order, or give one to a crystal that really has none."], "structure": {"cell": {"a": 10.064, "b": 5.201, "c": 7.047, "beta": 110.59}, "sites": [["Fe", "4a", 0, 0, 0], ["Ti", "8f", 0.1336, 0.4832, 0.2186], ["O", "4e", 0, 0.2128, 0.25], ["O", "8f", 0.0858, 0.362, 0.9426], ["O", "8f", 0.1972, 0.1808, 0.6664]], "relaxed_in": "r²SCAN+U (U = 2.5 eV on Fe and 1.4 eV on Ti)", "starting_structure": "a calculated one from the Open Quantum Materials Database"}, "values": {"has_imaginary_modes": false, "highest_frequency_cm-1": 858, "optical_frequencies_at_gamma_cm-1": [128, 143, 150, 151, 178, 178, 189, 205, 214, 231, 233, 243, 251, 256, 272, 278, 283, 307, 319, 326, 340, 352, 359, 386, 394, 397, 407, 415, 418, 441, 450, 465, 468, 495, 523, 531, 542, 551, 558, 576, 609, 611, 715, 726, 768], "highest_longitudinal_frequency_at_gamma_cm-1": 848, "frequencies_at_zone_boundary_cm-1": {"q = (0, 0, 1/2)": [89, 89, 100, 100, 157, 157, 165, 165, 187, 187, 224, 224, 243, 243, 255, 255, 268, 268, 290, 290, 314, 314, 330, 330, 347, 347, 385, 385, 410, 410, 438, 438, 452, 452, 477, 477, 515, 515, 534, 534, 562, 562, 611, 611, 711, 711, 779, 779], "q = (1, 0, 0)": [92, 104, 108, 132, 137, 145, 156, 162, 186, 219, 220, 226, 234, 243, 248, 260, 262, 278, 299, 300, 320, 320, 343, 346, 352, 363, 386, 392, 393, 401, 403, 422, 447, 454, 461, 487, 509, 523, 528, 546, 582, 594, 596, 597, 618, 702, 788, 858], "q = (1, 0, 1/2)": [94, 94, 125, 125, 152, 152, 164, 164, 192, 192, 228, 228, 244, 244, 269, 269, 278, 278, 298, 298, 314, 314, 350, 350, 366, 366, 385, 385, 399, 399, 430, 430, 438, 438, 469, 469, 478, 478, 525, 525, 584, 584, 609, 609, 684, 684, 828, 828], "q = (1/2, 1/2, 0)": [102, 121, 122, 132, 141, 144, 149, 164, 182, 197, 204, 204, 214, 236, 250, 254, 269, 274, 281, 285, 313, 314, 324, 328, 360, 366, 368, 394, 397, 417, 429, 434, 459, 459, 476, 492, 498, 508, 523, 534, 558, 586, 602, 650, 685, 730, 753, 771], "q = (1/2, 1/2, 1/2)": [117, 131, 134, 135, 150, 152, 172, 175, 186, 186, 208, 224, 227, 227, 251, 254, 271, 283, 294, 298, 314, 324, 349, 351, 354, 369, 369, 385, 406, 407, 420, 420, 461, 461, 466, 478, 498, 508, 515, 529, 552, 578, 628, 635, 711, 715, 761, 777]}, "dispersion_cm-1": {"(ζ, 0, 0)": {"ζ = 0": [0, 0, 0, 128, 143, 150, 151, 178, 184, 189, 205, 214, 231, 233, 246, 256, 272, 278, 283, 307, 319, 326, 338, 340, 356, 359, 386, 397, 405, 407, 415, 441, 450, 465, 466, 468, 523, 531, 542, 548, 551, 576, 578, 609, 611, 715, 768, 848], "ζ = 1/2*": [67, 70, 121, 128, 128, 152, 161, 166, 178, 180, 221, 225, 240, 245, 247, 252, 261, 274, 281, 310, 315, 335, 339, 352, 358, 359, 378, 385, 397, 410, 412, 430, 443, 460, 465, 474, 508, 537, 542, 546, 569, 572, 583, 614, 615, 706, 778, 855], "ζ = 1": [92, 104, 108, 132, 137, 145, 156, 162, 186, 219, 220, 226, 234, 243, 248, 260, 262, 278, 299, 300, 320, 320, 343, 346, 352, 363, 386, 392, 393, 401, 403, 422, 447, 454, 461, 487, 509, 523, 528, 546, 582, 594, 596, 597, 618, 702, 788, 858]}, "(0, ζ, 0)": {"ζ = 0": [0, 0, 0, 128, 143, 150, 151, 178, 178, 194, 205, 214, 231, 233, 243, 251, 261, 278, 283, 297, 307, 319, 326, 340, 352, 359, 387, 394, 397, 407, 415, 418, 444, 465, 468, 495, 523, 529, 542, 551, 558, 558, 576, 611, 715, 726, 748, 768], "ζ = 1/2*": [97, 108, 129, 139, 139, 148, 149, 162, 176, 189, 193, 213, 223, 230, 247, 258, 271, 276, 291, 297, 310, 311, 319, 329, 342, 356, 366, 396, 401, 425, 431, 451, 457, 462, 480, 493, 498, 509, 513, 548, 551, 557, 608, 656, 691, 734, 752, 763], "ζ = 1": [92, 104, 108, 132, 137, 145, 156, 162, 186, 219, 220, 226, 234, 243, 248, 260, 262, 278, 299, 300, 320, 320, 343, 346, 352, 363, 386, 392, 393, 401, 403, 422, 447, 454, 461, 487, 509, 523, 528, 546, 582, 594, 596, 597, 618, 702, 788, 858]}, "(0, 0, ζ)": {"ζ = 0": [0, 0, 0, 128, 150, 151, 151, 178, 179, 189, 205, 214, 231, 233, 249, 256, 272, 278, 283, 295, 307, 322, 326, 340, 359, 368, 386, 397, 403, 407, 415, 441, 450, 465, 468, 492, 523, 531, 542, 550, 551, 576, 609, 611, 668, 715, 768, 776], "ζ = 1/4*": [48, 49, 101, 118, 137, 151, 158, 173, 180, 207, 210, 226, 229, 243, 253, 257, 270, 273, 274, 302, 303, 310, 321, 342, 362, 374, 376, 392, 400, 406, 422, 441, 453, 461, 479, 487, 505, 531, 533, 544, 554, 572, 610, 612, 687, 718, 773, 778], "ζ = 1/2": [89, 89, 100, 100, 157, 157, 165, 165, 187, 187, 224, 224, 243, 243, 255, 255, 268, 268, 290, 290, 314, 314, 330, 330, 347, 347, 385, 385, 410, 410, 438, 438, 452, 452, 477, 477, 515, 515, 534, 534, 562, 562, 611, 611, 711, 711, 779, 779]}}, "density_of_states": {"bin_width_cm-1": 50, "percent_of_modes": [0, 2, 9, 9, 10, 10, 9, 10, 8, 9, 7, 4, 4, 2, 3, 3, 1, 0]}, "mean_frequency_cm-1": 369, "mean_frequency_by_element_cm-1": {"Fe": 197, "Ti": 305, "O": 429}, "debye_temperature_of_the_mean_frequency_K": 708, "widest_gap_cm-1": 0, "zero_point_energy_meV_per_atom": 68.6, "vibrational_free_energy_meV_per_atom": {"50 K": 69, "100 K": 68, "200 K": 60, "298 K": 46, "600 K": -34, "1000 K": -195}, "vibrational_entropy_J_per_K_mol_atoms": {"50 K": 0.7, "100 K": 3.4, "200 K": 10.7, "298 K": 17.5, "600 K": 32.4, "1000 K": 44.5}, "isochoric_heat_capacity_J_per_K_mol_atoms": {"50 K": 1.8, "100 K": 6.7, "200 K": 14.7, "298 K": 18.9, "600 K": 23.1, "1000 K": 24.2}, "isochoric_specific_heat_at_298_K_J_per_g_K": 0.653, "mean_on_site_force_constant_N_per_m": {"Fe": 151, "Ti": 342, "O": 200}, "rms_displacement_along_one_axis_at_298_K_Å": {"Fe": 0.075, "Ti": 0.07, "O": 0.078}, "rms_displacement_along_one_axis_at_0_K_Å": {"Fe": 0.042, "Ti": 0.04, "O": 0.055}, "rms_displacement_by_axis_at_298_K_Å": {"Fe": {"a": 0.083, "b": 0.065, "c": 0.078}, "Ti": {"a": 0.066, "b": 0.075, "c": 0.068}, "O": {"a": 0.08, "b": 0.075, "c": 0.078}}}, "ground_state": {"method": "r²SCAN+U", "program": "dft", "energy_above_hull_meV_per_atom": 18, "magnetic_order": "antiferromagnetic"}, "notes_on_the_results": {"notes": ["The zone's boundary is listed only where a wave doubles the cell. The softest mode there has 50% of its kinetic energy on Ti, 25% on O and 25% on Fe, and moves the atoms mostly along a.", "The spectrum has no gap wider than 6 cm⁻¹.", "The forces are those of its calculated antiferromagnetic order at 0 K.", "The remaining notes are on the crystal's structure and ground state.", "Another structure of this formula, one from the Materials Project in space group Cmcm, lies 16 meV per atom below the crystal."]}, "run_times": {"this_property": ["r²SCAN+U single point, 120 runs (spin-polarised): from 33 s (32 atoms, 72 k-points) to 7.4 min (64 atoms, 36 k-points) on 16 vCPUs, summing to 3.6 h.", "PBEsol+U single point, 2 runs (32 atoms, 36 k-points, spin-polarised): 21 to 23 s each on 4 vCPUs (AMD EPYC).", "PBEsol+U single point (32 atoms, 120 k-points, spin-polarised): 88 s on 16 vCPUs (Intel Xeon).", "PBEsol+U search for the lowest filling of the orbitals (32 atoms, 9 k-points, spin-polarised, light settings): 67 s on 4 vCPUs (AMD EPYC).", "PBEsol+U relaxation (32 atoms, 36 k-points, spin-polarised, 9 steps): 19 s on 16 vCPUs (AMD EPYC).", "PBEsol+U single point with band energies, 3 runs (32 atoms, 120 k-points, spin-polarised): from 34 s (bands at 15 k-points) to 79 s (bands at 75 k-points) on 16 vCPUs (Intel Xeon), summing to 2.5 min.", "PBEsol+U DFPT permittivity and Born charges with their ground state (32 atoms, 72 k-points, further k-points of its own for the field's response, spin-polarised): 6.2 min on 16 vCPUs (AMD EPYC).", "phonopy, phonon spectrum and thermal properties from given force constants (16 atoms): 8 s on 4 vCPUs (AMD EPYC).", "phonopy, phonon density of states from given force constants (16 atoms): 5 s on 4 vCPUs (AMD EPYC).", "phonopy, phonon dispersion from given force constants (16 atoms): 2 s on 4 vCPUs (AMD EPYC).", "Together these used 61 vCPU-hours."]}}